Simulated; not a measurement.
{"formula": "Na6ZnS4", "space_group": "P6_3mc", "property": "electric field gradients and quadrupole couplings", "method": {"name": "r²SCAN", "program": "dft", "known_error": "In our tests on 74 crystals, 83 quadrupole couplings of various elements lay typically 10% from the measured ones, and within 25% four times in five, though small ones can be far off."}, "notes": ["The gradients are for atoms at rest. Vzz is the tensor's principal value of largest size. A coupling is the size of eQVzz/h, for the isotope's tabulated quadrupole moment Q (Stone, IAEA, INDC(NDS)-0833, 2021). A site's number counts its element's sites in the structure's order.", "The remaining notes are on the crystal's structure and ground state.", "The gap in r²SCAN is typically 20 to 30% too narrow, by our tests."], "caution": "Some of these results are doubtful; see the notes after them.", "values": {"sites": {"Na1": {"Vzz_1e21_V_per_m2": -0.89, "asymmetry": 0.98, "isotope": "23Na", "quadrupole_coupling_size_MHz": 2.23, "highest_NQR_line_MHz": 1.28}, "Na2": {"Vzz_1e21_V_per_m2": -0.32, "asymmetry": 0.22, "Vzz_axis": "at 66° to its shortest bond (to S)", "isotope": "23Na", "quadrupole_coupling_size_MHz": 0.815, "highest_NQR_line_MHz": 0.411}, "Zn": {"Vzz_1e21_V_per_m2": 0.32, "asymmetry": 0.0, "isotope": "67Zn", "quadrupole_coupling_size_MHz": 0.951, "highest_NQR_line_MHz": 0.285}, "S1": {"Vzz_1e21_V_per_m2": 3.98, "asymmetry": 0.0, "isotope": "33S", "quadrupole_coupling_size_MHz": 6.69, "highest_NQR_line_MHz": 3.34}, "S2": {"Vzz_1e21_V_per_m2": 5.04, "asymmetry": 0.17, "isotope": "33S", "quadrupole_coupling_size_MHz": 8.46, "highest_NQR_line_MHz": 4.25}}}, "structure": {"cell": {"a": 8.889, "c": 6.867}, "sites": [["Na", "6c", 0.1475, 0.8525, 0], ["Na", "6c", 0.4699, 0.5301, 0.327], ["Zn", "2b", "1/3", "2/3", 0.7101], ["S", "2b", "1/3", "2/3", 0.0549], ["S", "6c", 0.188, 0.812, 0.6033]], "relaxed_in": "r²SCAN", "starting_structure": "a calculated one from the Materials Project"}, "ground_state": {"method": "r²SCAN", "program": "dft", "energy_above_hull_meV_per_atom": 0, "magnetic_order": "none"}, "notes_on_the_results": {"notes": ["Where the asymmetry is near 1, Vzz's sign and axis say little."]}, "run_times": {"this_property": ["r²SCAN single point with electric field gradients (22 atoms, 150 k-points): 33 s on 4 vCPUs (AMD EPYC)."]}}